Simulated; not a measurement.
{"material": "amorphous SiTiO₄ on Si", "family": "amorphous insulators on silicon, germanium and other cubic channels", "design": {"channel": "Si", "host": "Si", "guest": "Ti", "share": 0.5, "nitrogen": 0}, "what": "one periodic stack of amorphous SiTiO₄ and Si(001), with two interfaces", "formula": "Ti20O96Si108", "method": "A stack is periodic, with two abrupt interfaces on Si(001), and has no native oxide, interlayer, hydrogen or fixed charge. The insulator has just enough extra anions to take the electrons of the faces' cut bonds. The insulator was melted and quenched between the faces by the learned potential PET-MAD, with every mass set to 25 u, under restraints that keep the channel whole, its back bonds free of anions, the anions apart and the film unpolarised. Then r²SCAN relaxed it for up to about eight steps at one k-point, with the channel's inner planes held, and lined up the two sides by the potentials at their atoms. The insulator's edges are medians over 6 cells of the glass alone, which PET-MAD quenched and r²SCAN relaxed. They are from PBE0 with 1/ε∞ of exact exchange, in one snapshot of PET-MAD's zero-point and 300 K vibrations. The channel's edges are HSE06's at r²SCAN's lattice, with the valence edge raised as spin–orbit coupling raises r²SCAN's. The code is our DFT code, but for the channel's lattice and spin–orbit shift and the glass's ε∞, which are VASP's.", "check_against_measurements": {"summary": "This method failed its check, against internal photoemission from one group on 12 channels and photoemission from seven groups on silicon. Between channels, a change in the insulator's conduction edge over the channel's valence edge was 0.68 eV off (root mean square), where 0.5 was allowed and predicting no change gives 0.70. A change of insulator was 0.69 eV off for electrons, against 0.64, and 0.87 for holes, against 0.92. Without silica, both were about twice as far off as predicting no change. Against internal photoemission, the conduction edges of insulators other than silica lay 0.5 eV too low on silicon, on average, and 0.5 eV too high on germanium. Barriers for holes were 0.7 eV too high on average, and Al₂O₃'s and HfO₂'s on silicon 0.9 to 2.3 eV too high. Nine of the alloy channels weren't compared, SiGe among them. The channel's gap, which the barrier for electrons subtracts, is unchecked, as are the density, the permittivity and the bonds.", "properties": {}}, "caveats": ["The potential feels no long-range field, and it sets where the ions near the interface end up, and so the interface's dipole. Melting eight pairs again in r²SCAN moved their mean barriers by up to 0.7 eV, and the standard errors leave that out.", "A stack has a gap if r²SCAN gives it over 0.3 eV at its one k-point. The others are averaged in, and the mean is unsound if they are the majority.", "By our own rule, a cell is partly crystallised if its cations' strongest Bragg peak is over half a perfect crystal's. Glassy ones have 0.15 to 0.4 of it, and some lie between.", "The hybrid's gaps of these glasses can miss those of real films by about 2 eV either way. Silica's is 9.9 eV against a measured 8.9 (Afanas'ev and Stesmans, 2000)."], "against_photoemission": "This very pair wasn't compared. In the check's Si₀.₆Hf₀.₄O₂ on Si, the insulator's conduction edge over the channel's valence edge is 0.28 eV above one group's measured value, and the barrier for holes is 1.22 eV above one group's measured value. In the check's SiO₂ on Si, the insulator's conduction edge over the channel's valence edge is 0.11 eV below the median of 3 series of measurements (whose values span 0.2 eV), and the barrier for holes is 1.13 eV above the median of 5 series of measurements (whose values span 0.5 eV). In the check's TiO₂ on Si, the barrier for holes is 1.13 eV above one group's measured value. This design may miss by another amount.", "this_stack": {"electron_barrier_ev": null, "hole_barrier_ev": null, "r2scan_gap_at_one_k_point_ev": 0.04}, "mean_of_all_stacks": {"electron_barrier_ev": null, "hole_barrier_ev": null, "percent_with_a_gap": 40.0}, "partly_crystallised": false, "strongest_bragg_peak_of_the_cations": 0.317, "mean_atom_of_the_channel_faces": {"bonds_to_insulator_anions": 2.062, "bonds_to_insulator_cations": 0.0, "bonds_along_the_face": 0.0, "share_with_under_four_bonds": 0.0}, "largest_force_left_ev_angstrom": 0.053, "quench_ps": 13.8, "structure_from_learned_potential": {"lattice_angstrom": [[10.88, 0.0, 0.0], [0.0, 10.88, 0.0], [0.0, 0.0, 32.689]], "sites_fractional": [["Si", 0.0287, 0.0012, 0.4186], ["Si", 0.2288, 0.2186, 0.4224], ["Si", 0.0141, 0.5066, 0.4106], ["Si", 0.2245, 0.7156, 0.412], ["Si", 0.5182, 0.0113, 0.4113], ["Si", 0.7209, 0.2202, 0.4154], ["Si", 0.5077, 0.527, 0.4135], ["Si", 0.7191, 0.7272, 0.4156], ["Si", 0.1266, 0.3593, 0.3757], ["Si", 0.3702, 0.1239, 0.3758], ["Si", 0.1297, 0.8724, 0.3731], ["Si", 0.3739, 0.6255, 0.3699], ["Si", 0.6182, 0.3725, 0.3763], ["Si", 0.8774, 0.1152, 0.3788], ["Si", 0.6247, 0.8694, 0.3716], ["Si", 0.8669, 0.6216, 0.3749], ["Si", 0.9954, 0.2433, 0.3342], ["Si", 0.2517, 0.999, 0.3325], ["Si", 0.9955, 0.7486, 0.3335], ["Si", 0.2468, 0.4918, 0.3329], ["Si", 0.4949, 0.2496, 0.3336], ["Si", 0.7531, 0.9982, 0.3334], ["Si", 0.4978, 0.7511, 0.3305], ["Si", 0.7456, 0.4952, 0.3333], ["Si", 0.125, 0.125, 0.2912], ["Si", 0.375, 0.375, 0.2912], ["Si", 0.125, 0.625, 0.2912], ["Si", 0.375, 0.875, 0.2912], ["Si", 0.625, 0.125, 0.2912], ["Si", 0.875, 0.375, 0.2912], ["Si", 0.625, 0.625, 0.2912], ["Si", 0.875, 0.875, 0.2912], ["Si", 0.0, 0.0, 0.2496], ["Si", 0.25, 0.25, 0.2496], ["Si", 0.0, 0.5, 0.2496], ["Si", 0.25, 0.75, 0.2496], ["Si", 0.5, 0.0, 0.2496], ["Si", 0.75, 0.25, 0.2496], ["Si", 0.5, 0.5, 0.2496], ["Si", 0.75, 0.75, 0.2496], ["Si", 0.125, 0.375, 0.208], ["Si", 0.375, 0.125, 0.208], ["Si", 0.125, 0.875, 0.208], ["Si", 0.375, 0.625, 0.208], ["Si", 0.625, 0.375, 0.208], ["Si", 0.875, 0.125, 0.208], ["Si", 0.625, 0.875, 0.208], ["Si", 0.875, 0.625, 0.208], ["Si", 0.0, 0.25, 0.1664], ["Si", 0.25, 0.0, 0.1664], ["Si", 0.0, 0.75, 0.1664], ["Si", 0.25, 0.5, 0.1664], ["Si", 0.5, 0.25, 0.1664], ["Si", 0.75, 0.0, 0.1664], ["Si", 0.5, 0.75, 0.1664], ["Si", 0.75, 0.5, 0.1664], ["Si", 0.125, 0.125, 0.1248], ["Si", 0.375, 0.375, 0.1248], ["Si", 0.125, 0.625, 0.1248], ["Si", 0.375, 0.875, 0.1248], ["Si", 0.625, 0.125, 0.1248], ["Si", 0.875, 0.375, 0.1248], ["Si", 0.625, 0.625, 0.1248], ["Si", 0.875, 0.875, 0.1248], ["Si", 0.0057, 0.9945, 0.0847], ["Si", 0.2473, 0.2541, 0.0836], ["Si", 0.9952, 0.5028, 0.0831], ["Si", 0.2539, 0.7502, 0.0808], ["Si", 0.4968, 0.0044, 0.0799], ["Si", 0.7511, 0.2493, 0.0827], ["Si", 0.5007, 0.4983, 0.0804], ["Si", 0.7472, 0.7527, 0.0829], ["Si", 0.1206, 0.3777, 0.0423], ["Si", 0.3685, 0.1385, 0.0389], ["Si", 0.1233, 0.8738, 0.0399], ["Si", 0.3744, 0.6228, 0.0364], ["Si", 0.6348, 0.375, 0.0385], ["Si", 0.8816, 0.1194, 0.0452], ["Si", 0.6236, 0.8741, 0.0387], ["Si", 0.8803, 0.6369, 0.0416], ["Si", 0.0196, 0.2263, 0.0032], ["Si", 0.2223, 0.0239, 0.9996], ["Si", 0.9991, 0.7556, 0.9931], ["Si", 0.2051, 0.5303, 0.9993], ["Si", 0.4862, 0.2769, 0.9967], ["Si", 0.7878, 0.9712, 0.0039], ["Si", 0.5303, 0.7221, 0.9951], ["Si", 0.7468, 0.5274, 0.9998], ["O", 0.3037, 0.0719, 0.8903], ["O", 0.9517, 0.2839, 0.9635], ["O", 0.8083, 0.2242, 0.6162], ["O", 0.3404, 0.2208, 0.8301], ["O", 0.6249, 0.8399, 0.7047], ["O", 0.9992, 0.338, 0.6418], ["O", 0.8161, 0.3286, 0.764], ["Si", 0.8878, 0.8306, 0.4841], ["O", 0.6911, 0.05, 0.7396], ["O", 0.3555, 0.034, 0.6949], ["O", 0.329, 0.8175, 0.8949], ["Ti", 0.6583, 0.1485, 0.9337], ["Si", 0.9238, 0.5306, 0.495], ["O", 0.0212, 0.0972, 0.6291], ["O", 0.0667, 0.6713, 0.6937], ["O", 0.7603, 0.8024, 0.4559], ["Si", 0.9309, 0.2063, 0.6451], ["O", 0.4052, 0.29, 0.5452], ["O", 0.7508, 0.0454, 0.9623], ["Ti", 0.3364, 0.1984, 0.6974], ["O", 0.7914, 0.4682, 0.5076], ["Ti", 0.6354, 0.0094, 0.6178], ["Ti", 0.3887, 0.3889, 0.4941], ["O", 0.7162, 0.2493, 0.5372], ["O", 0.8217, 0.4894, 0.9578], ["O", 0.384, 0.7989, 0.6837], ["Ti", 0.671, 0.282, 0.5942], ["O", 0.6166, 0.6221, 0.4278], ["Si", 0.6329, 0.0397, 0.7867], ["Ti", 0.5382, 0.3863, 0.6787], ["O", 0.5408, 0.878, 0.6291], ["O", 0.2572, 0.1203, 0.5992], ["O", 0.9877, 0.7687, 0.6076], ["O", 0.294, 0.279, 0.4633], ["O", 0.7595, 0.0372, 0.8126], ["O", 0.7194, 0.4205, 0.6901], ["Si", 0.437, 0.718, 0.9055], ["Ti", 0.9069, 0.6831, 0.8169], ["Si", 0.2786, 0.9076, 0.6873], ["Ti", 0.5838, 0.7536, 0.8146], ["Si", 0.2546, 0.941, 0.9091], ["O", 0.998, 0.7183, 0.8614], ["O", 0.6104, 0.4122, 0.6217], ["O", 0.7263, 0.0137, 0.663], ["O", 0.8129, 0.9725, 0.4974], ["Si", 0.1463, 0.0265, 0.6128], ["O", 0.8392, 0.5519, 0.6139], ["Si", 0.3574, 0.4423, 0.9318], ["Ti", 0.1467, 0.5514, 0.7314], ["O", 0.7505, 0.742, 0.8137], ["Si", 0.4273, 0.2532, 0.7921], ["O", 0.5183, 0.1735, 0.9618], ["O", 0.5768, 0.2469, 0.7048], ["O", 0.2863, 0.5586, 0.763], ["O", 0.0053, 0.7281, 0.772], ["O", 0.2318, 0.3729, 0.594], ["Ti", 0.7482, 0.271, 0.7178], ["Ti", 0.7277, 0.5647, 0.6551], ["Si", 0.2841, 0.214, 0.8758], ["O", 0.4723, 0.4846, 0.7172], ["O", 0.6518, 0.0709, 0.8852], ["O", 0.5118, 0.6367, 0.7816], ["O", 0.1707, 0.882, 0.7211], ["O", 0.0049, 0.7558, 0.9417], ["O", 0.4586, 0.9409, 0.4501], ["Ti", 0.1588, 0.3787, 0.6471], ["O", 0.5547, 0.1635, 0.6046], ["Ti", 0.3041, 0.7104, 0.5117], ["O", 0.4706, 0.7259, 0.5083], ["O", 0.874, 0.8984, 0.8871], ["O", 0.9988, 0.3119, 0.8172], ["Ti", 0.0178, 0.8073, 0.7241], ["O", 0.3466, 0.2374, 0.7504], ["Si", 0.4325, 0.5208, 0.7645], ["O", 0.8829, 0.5216, 0.8089], ["O", 0.5629, 0.3776, 0.4928], ["Ti", 0.4646, 0.8947, 0.5035], ["Ti", 0.3592, 0.2506, 0.5944], ["Si", 0.7338, 0.943, 0.707], ["O", 0.7534, 0.993, 0.5798], ["O", 0.3126, 0.8804, 0.5226], ["O", 0.2267, 0.4727, 0.9531], ["O", 0.56, 0.9117, 0.7949], ["O", 0.2103, 0.4752, 0.6891], ["O", 0.2912, 0.5204, 0.5248], ["Ti", 0.7229, 0.058, 0.5299], ["Ti", 0.8049, 0.0346, 0.8658], ["O", 0.1584, 0.704, 0.5531], ["O", 0.619, 0.1139, 0.427], ["O", 0.021, 0.4983, 0.5328], ["O", 0.2606, 0.7333, 0.4597], ["O", 0.1066, 0.638, 0.9946], ["O", 0.464, 0.3991, 0.7922], ["Si", 0.5292, 0.7882, 0.6698], ["O", 0.8729, 0.8944, 0.7151], ["O", 0.5473, 0.1617, 0.7917], ["O", 0.5784, 0.6524, 0.6567], ["O", 0.0305, 0.448, 0.7508], ["O", 0.8368, 0.6597, 0.6792], ["O", 0.9396, 0.3856, 0.8925], ["O", 0.1216, 0.1289, 0.9849], ["O", 0.2698, 0.9551, 0.9582], ["O", 0.1189, 0.6116, 0.4153], ["O", 0.9519, 0.8294, 0.5303], ["Si", 0.8632, 0.3651, 0.9349], ["O", 0.1396, 0.2454, 0.8769], ["O", 0.6366, 0.6197, 0.9853], ["O", 0.1145, 0.9173, 0.8938], ["O", 0.9862, 0.8998, 0.4524], ["O", 0.1105, 0.9469, 0.573], ["O", 0.9201, 0.6712, 0.4812], ["O", 0.3512, 0.3248, 0.9011], ["O", 0.8734, 0.1957, 0.691], ["Si", 0.7059, 0.3494, 0.4982], ["O", 0.7366, 0.2922, 0.9255], ["Ti", 0.1547, 0.5233, 0.563], ["Si", 0.9989, 0.8219, 0.8983], ["Si", 0.9998, 0.2754, 0.8653], ["O", 0.7641, 0.274, 0.4599], ["O", 0.5658, 0.0084, 0.528], ["O", 0.9732, 0.4538, 0.4554], ["Si", 0.0521, 0.8129, 0.5649], ["O", 0.4913, 0.7653, 0.949], ["O", 0.9153, 0.1552, 0.8721], ["O", 0.1887, 0.2311, 0.6774], ["O", 0.4114, 0.4914, 0.4497], ["O", 0.1265, 0.1104, 0.434], ["O", 0.4439, 0.3991, 0.97], ["O", 0.1012, 0.5432, 0.6178], ["O", 0.4009, 0.3045, 0.6522], ["Si", 0.932, 0.4011, 0.7852], ["O", 0.8849, 0.8672, 0.9918], ["Ti", 0.9666, 0.6369, 0.6391], ["O", 0.5308, 0.7294, 0.8666], ["O", 0.4024, 0.5705, 0.9097], ["O", 0.2017, 0.9281, 0.6451]]}, "structure_after_r2scan": {"lattice_angstrom": [[10.88, 0.0, 0.0], [0.0, 10.88, 0.0], [0.0, 0.0, 32.689]], "sites_fractional": [["Si", 0.0323, 0.005, 0.4195], ["Si", 0.231, 0.2211, 0.4225], ["Si", 0.02, 0.5105, 0.4118], ["Si", 0.2273, 0.719, 0.4127], ["Si", 0.5234, 0.0145, 0.415], ["Si", 0.7254, 0.2228, 0.415], ["Si", 0.5121, 0.5308, 0.4139], ["Si", 0.7234, 0.7276, 0.4159], ["Si", 0.1291, 0.362, 0.3763], ["Si", 0.3735, 0.1227, 0.3776], ["Si", 0.1307, 0.8741, 0.3739], ["Si", 0.3756, 0.6279, 0.3706], ["Si", 0.6197, 0.3739, 0.3767], ["Si", 0.8802, 0.1165, 0.379], ["Si", 0.6256, 0.8717, 0.3735], ["Si", 0.8714, 0.6226, 0.3755], ["Si", 0.9977, 0.2452, 0.3343], ["Si", 0.2534, 0.0001, 0.333], ["Si", 0.9975, 0.7501, 0.3336], ["Si", 0.2486, 0.4939, 0.3331], ["Si", 0.4958, 0.2498, 0.3341], ["Si", 0.7537, 0.9991, 0.3338], ["Si", 0.4999, 0.7535, 0.331], ["Si", 0.7476, 0.4971, 0.3336], ["Si", 0.125, 0.125, 0.2912], ["Si", 0.375, 0.375, 0.2912], ["Si", 0.125, 0.625, 0.2912], ["Si", 0.375, 0.875, 0.2912], ["Si", 0.625, 0.125, 0.2912], ["Si", 0.875, 0.375, 0.2912], ["Si", 0.625, 0.625, 0.2912], ["Si", 0.875, 0.875, 0.2912], ["Si", 0.0, 0.0, 0.2496], ["Si", 0.25, 0.25, 0.2496], ["Si", 0.0, 0.5, 0.2496], ["Si", 0.25, 0.75, 0.2496], ["Si", 0.5, 0.0, 0.2496], ["Si", 0.75, 0.25, 0.2496], ["Si", 0.5, 0.5, 0.2496], ["Si", 0.75, 0.75, 0.2496], ["Si", 0.125, 0.375, 0.208], ["Si", 0.375, 0.125, 0.208], ["Si", 0.125, 0.875, 0.208], ["Si", 0.375, 0.625, 0.208], ["Si", 0.625, 0.375, 0.208], ["Si", 0.875, 0.125, 0.208], ["Si", 0.625, 0.875, 0.208], ["Si", 0.875, 0.625, 0.208], ["Si", 0.0, 0.25, 0.1664], ["Si", 0.25, 0.0, 0.1664], ["Si", 0.0, 0.75, 0.1664], ["Si", 0.25, 0.5, 0.1664], ["Si", 0.5, 0.25, 0.1664], ["Si", 0.75, 0.0, 0.1664], ["Si", 0.5, 0.75, 0.1664], ["Si", 0.75, 0.5, 0.1664], ["Si", 0.125, 0.125, 0.1248], ["Si", 0.375, 0.375, 0.1248], ["Si", 0.125, 0.625, 0.1248], ["Si", 0.375, 0.875, 0.1248], ["Si", 0.625, 0.125, 0.1248], ["Si", 0.875, 0.375, 0.1248], ["Si", 0.625, 0.625, 0.1248], ["Si", 0.875, 0.875, 0.1248], ["Si", 0.0045, 0.9957, 0.0852], ["Si", 0.2473, 0.2544, 0.0838], ["Si", 0.995, 0.5033, 0.0837], ["Si", 0.2537, 0.75, 0.0813], ["Si", 0.4962, 0.0054, 0.0806], ["Si", 0.7501, 0.2504, 0.0833], ["Si", 0.5003, 0.4983, 0.0807], ["Si", 0.7463, 0.7537, 0.0833], ["Si", 0.1199, 0.3785, 0.0431], ["Si", 0.3699, 0.1394, 0.0392], ["Si", 0.1241, 0.8754, 0.0411], ["Si", 0.374, 0.6228, 0.0368], ["Si", 0.6349, 0.3754, 0.0387], ["Si", 0.88, 0.122, 0.0461], ["Si", 0.6216, 0.8756, 0.0395], ["Si", 0.8799, 0.6374, 0.0426], ["Si", 0.0189, 0.2274, 0.0048], ["Si", 0.2225, 0.0259, 0.0018], ["Si", 0.9982, 0.7583, 0.9952], ["Si", 0.2037, 0.5318, 0.0005], ["Si", 0.4868, 0.2784, 0.997], ["Si", 0.7858, 0.9733, 0.0058], ["Si", 0.5305, 0.7223, 0.9968], ["Si", 0.7469, 0.5278, 0.0013], ["O", 0.2989, 0.0783, 0.8919], ["O", 0.953, 0.2836, 0.9645], ["O", 0.8276, 0.2478, 0.6138], ["O", 0.3513, 0.2201, 0.8309], ["O", 0.6332, 0.8381, 0.7005], ["O", 0.0121, 0.3489, 0.65], ["O", 0.8158, 0.3408, 0.761], ["Si", 0.8925, 0.8325, 0.4843], ["O", 0.6891, 0.0483, 0.7364], ["O", 0.3755, 0.0406, 0.6931], ["O", 0.3277, 0.823, 0.8968], ["Ti", 0.6584, 0.1489, 0.9339], ["Si", 0.9267, 0.5331, 0.4955], ["O", 0.0333, 0.1131, 0.6305], ["O", 0.0694, 0.6808, 0.6985], ["O", 0.7666, 0.8004, 0.4565], ["Si", 0.9385, 0.2193, 0.646], ["O", 0.4176, 0.3094, 0.5458], ["O", 0.7474, 0.047, 0.964], ["Ti", 0.3713, 0.2064, 0.6965], ["O", 0.7924, 0.473, 0.5075], ["Ti", 0.641, 0.0082, 0.6102], ["Ti", 0.3928, 0.3956, 0.4927], ["O", 0.7168, 0.2535, 0.535], ["O", 0.8239, 0.4897, 0.9597], ["O", 0.3922, 0.8054, 0.6807], ["Ti", 0.6821, 0.2883, 0.5926], ["O", 0.6211, 0.6237, 0.4297], ["Si", 0.6369, 0.0406, 0.7841], ["Ti", 0.5417, 0.4101, 0.6756], ["O", 0.5527, 0.871, 0.6239], ["O", 0.2634, 0.1297, 0.5966], ["O", 0.9912, 0.7797, 0.6093], ["O", 0.2974, 0.2847, 0.4635], ["O", 0.7644, 0.0366, 0.8096], ["O", 0.7248, 0.425, 0.687], ["Si", 0.4351, 0.7228, 0.9073], ["Ti", 0.907, 0.6994, 0.8167], ["Si", 0.2912, 0.918, 0.6854], ["Ti", 0.5823, 0.7602, 0.8162], ["Si", 0.2528, 0.9463, 0.9109], ["O", 0.9945, 0.7244, 0.8627], ["O", 0.6235, 0.4216, 0.6174], ["O", 0.723, 0.0169, 0.6581], ["O", 0.8102, 0.9753, 0.496], ["Si", 0.1534, 0.0386, 0.6118], ["O", 0.8508, 0.5605, 0.61], ["Si", 0.3554, 0.4459, 0.9327], ["Ti", 0.1553, 0.5564, 0.7306], ["O", 0.7487, 0.7521, 0.8176], ["Si", 0.4338, 0.2547, 0.7919], ["O", 0.5177, 0.1766, 0.9612], ["O", 0.5656, 0.2586, 0.7021], ["O", 0.2896, 0.5637, 0.7645], ["O", 0.0017, 0.7685, 0.7747], ["O", 0.2293, 0.3797, 0.5929], ["Ti", 0.742, 0.279, 0.7156], ["Ti", 0.734, 0.5645, 0.6502], ["Si", 0.2845, 0.2188, 0.8752], ["O", 0.4773, 0.4956, 0.7184], ["O", 0.658, 0.0741, 0.8842], ["O", 0.5143, 0.6397, 0.7844], ["O", 0.1838, 0.8938, 0.7198], ["O", 0.0016, 0.7607, 0.9435], ["O", 0.4745, 0.954, 0.4577], ["Ti", 0.1738, 0.3821, 0.6487], ["O", 0.571, 0.1683, 0.6059], ["Ti", 0.3066, 0.7164, 0.5118], ["O", 0.4744, 0.7287, 0.5104], ["O", 0.8734, 0.9068, 0.8887], ["O", 0.9915, 0.3264, 0.8164], ["Ti", 0.0262, 0.8255, 0.7243], ["O", 0.3539, 0.234, 0.7503], ["Si", 0.4362, 0.5254, 0.7655], ["O", 0.8884, 0.5403, 0.8035], ["O", 0.5669, 0.3779, 0.4885], ["Ti", 0.4741, 0.8962, 0.5097], ["Ti", 0.3607, 0.2656, 0.5932], ["Si", 0.7364, 0.9472, 0.702], ["O", 0.7805, 0.0209, 0.5786], ["O", 0.3205, 0.8839, 0.5267], ["O", 0.225, 0.4738, 0.9544], ["O", 0.5597, 0.9159, 0.7942], ["O", 0.2253, 0.4879, 0.6884], ["O", 0.2914, 0.5315, 0.5256], ["Ti", 0.7279, 0.0638, 0.529], ["Ti", 0.8072, 0.0391, 0.8633], ["O", 0.1557, 0.7136, 0.553], ["O", 0.6241, 0.1192, 0.4297], ["O", 0.0208, 0.5007, 0.5342], ["O", 0.2687, 0.7487, 0.46], ["O", 0.1061, 0.6404, 0.9955], ["O", 0.4659, 0.4015, 0.7924], ["Si", 0.5364, 0.7882, 0.6656], ["O", 0.8778, 0.9022, 0.7102], ["O", 0.5565, 0.1664, 0.7906], ["O", 0.5788, 0.6474, 0.655], ["O", 0.0372, 0.4524, 0.7488], ["O", 0.8414, 0.6543, 0.6776], ["O", 0.9406, 0.3883, 0.8936], ["O", 0.1205, 0.1291, 0.9871], ["O", 0.2691, 0.9581, 0.9599], ["O", 0.1246, 0.6137, 0.4209], ["O", 0.9465, 0.8375, 0.5321], ["Si", 0.8649, 0.366, 0.9361], ["O", 0.1406, 0.253, 0.8726], ["O", 0.6378, 0.6214, 0.9867], ["O", 0.1127, 0.9215, 0.8959], ["O", 0.9928, 0.9053, 0.4546], ["O", 0.1103, 0.9565, 0.5734], ["O", 0.9289, 0.6751, 0.4837], ["O", 0.3476, 0.33, 0.9014], ["O", 0.8674, 0.1993, 0.6895], ["Si", 0.7097, 0.3536, 0.4959], ["O", 0.7386, 0.2921, 0.927], ["Ti", 0.1558, 0.5323, 0.563], ["Si", 0.9964, 0.8274, 0.9001], ["Si", 0.9988, 0.2834, 0.8637], ["O", 0.7741, 0.2787, 0.4589], ["O", 0.578, 0.9928, 0.5427], ["O", 0.9765, 0.4559, 0.4563], ["Si", 0.0512, 0.8225, 0.5655], ["O", 0.4908, 0.7678, 0.9508], ["O", 0.917, 0.1606, 0.8697], ["O", 0.2186, 0.2408, 0.6768], ["O", 0.4141, 0.5048, 0.4512], ["O", 0.1286, 0.1143, 0.436], ["O", 0.443, 0.4009, 0.9706], ["O", 0.1098, 0.5552, 0.6185], ["O", 0.4105, 0.3252, 0.6472], ["Si", 0.9318, 0.4131, 0.7821], ["O", 0.8833, 0.8691, 0.9944], ["Ti", 0.9721, 0.642, 0.6383], ["O", 0.5288, 0.7367, 0.8682], ["O", 0.3996, 0.5756, 0.9113], ["O", 0.212, 0.9421, 0.6441]]}, "definitions": "The barrier for holes is the channel's valence edge less the insulator's, and that for electrons is the insulator's conduction edge less the channel's. By our own rule, the glass's valence edge passes over one filled level for every 20 anions, which in oxides usually puts it 0.2 to 0.7 eV under the highest, and with nitrogen can put it further. Its conduction edge passes over up to as many empty levels that are spread over fewer than ten atoms.", "notes_on_the_results": {"why_null": "Most of this design's stacks have no gap, so charge can cross their interfaces and pin the line-up. The mean barriers are left null, as are those of each stack with no gap."}, "run_times": ["r²SCAN and HSE06 on the channel's crystal in our DFT code (8 atoms): 26 s on 16 vCPUs (Intel Xeon).", "melt, quench and vibrations of the glass with PET-MAD, 6 runs (108 atoms): 1,523 to 1,794 s each on 4 vCPUs (AMD EPYC).", "r²SCAN relaxation of the glass in our DFT code, 6 runs (108 atoms): 120 to 545 s each on 16 vCPUs (AMD EPYC, Intel Xeon).", "levels of the glass in our DFT code, once with HSE06 and twice with dielectric-dependent PBE0, 6 runs (108 atoms): 301 to 599 s each on 16 vCPUs (AMD EPYC, Intel Xeon).", "melt and quench of the insulator on the channel with PET-MAD, 10 runs (224 atoms): 562 to 3,390 s each on 16 vCPUs (AMD EPYC, Intel Xeon).", "r²SCAN relaxation of the stack in our DFT code, 10 runs (224 atoms): 168 to 427 s each on 16 vCPUs (AMD EPYC, Intel Xeon)."]}